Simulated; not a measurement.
{"material": "amorphous SiO₂/largely crystalline HfO₂ with an oxide layer of 75% Al and 25% Y", "family": "dipole layers between amorphous silica and largely crystalline hafnia", "design": {"dopant": "Al", "codopant": "Y", "share": 25}, "added_cations_1e14_per_cm2": {"Al": 5.44, "Y": 1.81}, "method": "Learned potentials made this structure. NEP89 quenched the two films, and PET-MAD relaxed them, and then, with every mass set to 25 u, melted the middle of the stack at 5000 K, held it at 3200 K for 4.5 ps, cooled it to 1400 K in 9 ps and then to 100 K, and relaxed it. r²SCAN at 500 eV (PAW, Γ point, dipole correction) then relaxed it for up to 12 steps, towards 0.12 eV/Å. Atoms tagged 0 stayed where the potentials put them, and those tagged 2 moved as one body. The undoped stacks' and crystalline oxides' values were calculated beforehand in the DFT code, with the same PAW files. A threshold shift is the vacuum step of a blank, which is the same stack with a layer of HfO₂, less this stack's.", "check_against_measurements": "This method missed its check: for six elements, differences between mean shifts were 0.32 V off, where 0.25 was allowed and predicting no change gives 0.44. That supports a large change's direction, and not its size. The other quantities are unchecked. Measured with Al alone, in other stacks: +40 mV for each 10¹⁴/cm² (Suarez-Segovia et al., IEEE Electron Device Letters), and +0.12 V for 0.56 nm of its oxide (Zheng et al., IEEE Transactions on Electron Devices, 2022). Measured with Y alone, in other stacks: −0.14 V for 0.1 nm of its oxide, and −0.22 V for 0.7 nm (Zheng et al., IEEE Transactions on Electron Devices, 2022).", "limits": "There is no silicon channel, gate metal or fixed charge, and the layer was put at the interface by hand. The potentials have no explicit long-range electrostatics. PET-MAD's energies favour large dipoles more than r²SCAN's do, so it probably exaggerates differences between layers. The slab's free faces can set its gap. The melt's height is fixed by an assumed volume for each oxide, which the added thickness mostly repeats.", "note": "This is one small glass. Its step scatters from glass to glass by 0.6 to 1.2 V, depending on the layer, so only the mean of many is a prediction. A state's shares are as the DFT code divides it among the atoms, and another division would give other shares.", "zero_of_the_shifts": "The blank only adds HfO₂ to HfO₂, which should shift nothing, yet its vacuum step lies 0.26 ± 0.05 V from that of the stack with no layer, for an unknown cause. So the zero of these shifts is unsure by about that much, and those from the blank were mostly more negative than the measured ones. This layer's mean shift is negative from the blank and positive from the stack with no layer, so the calculation doesn't show which way it moves a threshold.", "threshold_shift_of_all_cells_V": {"mean": -0.074, "standard_error": 0.081, "cells": 128, "mean_from_the_stack_with_no_layer": 0.19}, "r2SCAN": {"vacuum_step_hafnia_less_silica_eV": -2.689, "slab_gap_eV": 3.364, "highest_filled_state_shares": {"O": 0.94, "Si": 0.01, "Hf": 0.0, "Y": 0.0, "Al": 0.05}, "lowest_empty_state_shares": {"O": 0.4, "Si": 0.0, "Hf": 0.6, "Y": 0.0, "Al": 0.0}, "threshold_shift_V": 0.686, "largest_force_left_eV_per_angstrom": 0.081, "dopants": {"Al": {"effective_coordination_number": 3.82, "oxygen_bond_angstrom": 1.769, "share_of_its_oxygens_on_Si": 0.56, "share_of_its_oxygens_on_Hf": 0.39}, "Y": {"effective_coordination_number": 4.13, "oxygen_bond_angstrom": 2.244, "share_of_its_oxygens_on_Si": 0.8, "share_of_its_oxygens_on_Hf": 0.1}}, "Si_O_Si_bridges": 39, "oxygens_on_one_Si": 18, "O_O_bonds": 0}, "structure_from_the_learned_potentials": {"cell_angstrom": [10.5, 10.5, 29.0], "elements": "O O Si O Si Si Si O O O O Si O O O O O O O Si O Si O Si O Si Si O O Si O Si O O O O O Si O O Si O Si Si O O Si O O O O Si Si O O O Si O Si O O O O O O O O Si O Si Si O Hf O O Hf O Hf O O Hf O Hf O O O O O Hf Hf O O Hf O O O O Hf O O Hf O O O O O O O Hf Hf O O O O Hf O Hf O Hf Hf O O Hf Hf Hf O O Hf O O Hf O Hf O O O O Hf O Hf O O O O O Y Al Al O O O O O O Al O Al Y O O Al O O Al", "tags": "01110001101101101001010101101101101111000100010111111011000110001001110122111111122221211221121121211211112212212122222112221121222221112211212111111111111111111111", "positions_angstrom": [[1.367, 3.552, 9.047], [1.664, 5.064, 11.2], [7.018, 4.699, 9.538], [4.774, 3.897, 12.56], [2.68, 0.043, 7.252], [1.785, 3.06, 7.551], [7.221, 2.867, 5.936], [3.974, 9.114, 12.919], [6.119, 9.893, 11.382], [1.906, 1.447, 7.484], [7.352, 8.59, 15.23], [3.571, 7.737, 12.188], [5.672, 4.278, 8.639], [1.071, 0.297, 16.341], [4.686, 6.59, 12.376], [3.459, 10.0, 8.598], [4.903, 2.607, 16.447], [0.466, 3.497, 6.626], [2.461, 7.602, 8.578], [3.432, 2.749, 16.979], [6.526, 1.433, 5.535], [10.183, 6.742, 16.546], [8.234, 2.994, 7.288], [7.535, 9.972, 10.579], [9.153, 5.465, 6.558], [5.613, 5.276, 12.375], [8.726, 9.308, 15.511], [6.089, 9.77, 6.769], [8.68, 8.882, 10.898], [5.082, 10.29, 12.631], [8.081, 5.749, 8.877], [10.341, 8.814, 10.804], [0.816, 2.599, 11.501], [5.876, 3.805, 6.149], [1.468, 0.696, 13.986], [0.162, 7.242, 11.091], [6.478, 5.279, 10.994], [1.765, 3.537, 10.629], [10.291, 7.312, 7.871], [7.688, 7.738, 7.347], [4.943, 3.433, 7.46], [9.85, 9.876, 14.414], [8.811, 6.591, 7.679], [9.366, 3.856, 6.406], [3.839, 0.305, 6.105], [3.638, 8.214, 10.671], [5.399, 0.698, 6.501], [3.328, 2.991, 10.64], [7.985, 3.456, 9.954], [6.784, 6.548, 18.39], [2.16, 7.132, 12.73], [0.909, 6.198, 12.098], [7.602, 2.462, 11.164], [5.242, 8.067, 8.559], [5.999, 2.322, 10.97], [2.239, 2.947, 15.974], [3.756, 8.474, 9.13], [8.5, 3.417, 5.017], [6.584, 8.789, 7.936], [8.238, 0.939, 10.951], [10.392, 5.595, 13.206], [1.533, 9.385, 6.956], [3.312, 3.668, 7.249], [7.314, 9.8, 8.985], [4.239, 1.158, 12.329], [0.505, 9.265, 9.349], [5.182, 1.82, 7.691], [0.975, 9.897, 14.878], [5.893, 10.368, 13.981], [4.536, 2.582, 11.627], [1.046, 8.33, 8.135], [0.397, 9.865, 11.846], [8.45, 9.658, 22.449], [4.952, 0.594, 23.976], [8.555, 6.839, 20.115], [1.51, 0.05, 18.436], [8.478, 9.37, 20.342], [5.049, 5.485, 18.588], [6.791, 3.981, 18.322], [4.952, 9.354, 20.25], [10.119, 2.799, 19.767], [10.198, 5.526, 22.168], [1.446, 4.407, 22.453], [3.2, 0.27, 22.164], [3.199, 5.518, 22.158], [4.615, 7.705, 15.293], [10.2, 0.275, 22.157], [3.121, 9.383, 18.378], [1.518, 5.486, 18.561], [6.7, 6.994, 23.55], [1.448, 0.592, 23.977], [1.82, 8.583, 15.012], [5.058, 0.032, 18.402], [1.446, 3.034, 23.927], [3.251, 3.96, 18.149], [9.753, 8.226, 16.168], [4.945, 3.036, 23.931], [8.478, 5.422, 18.65], [3.198, 2.992, 21.971], [8.456, 1.581, 20.168], [6.657, 2.646, 19.89], [8.447, 5.846, 23.983], [10.206, 9.603, 18.477], [1.439, 6.881, 19.981], [1.464, 9.395, 20.307], [10.068, 2.418, 14.967], [10.199, 8.249, 21.97], [6.699, 8.247, 21.966], [6.745, 7.972, 19.893], [10.2, 6.996, 23.555], [4.949, 5.844, 23.972], [9.073, 5.617, 16.23], [10.2, 2.999, 21.97], [8.433, 4.136, 20.271], [3.2, 6.991, 23.546], [3.199, 8.244, 21.962], [10.201, 1.742, 23.551], [6.701, 0.275, 22.159], [6.7, 1.74, 23.555], [3.185, 2.717, 19.903], [1.587, 4.164, 20.245], [8.451, 0.593, 23.977], [1.449, 9.658, 22.448], [3.2, 1.741, 23.555], [10.217, 8.127, 19.899], [4.915, 4.141, 20.219], [8.449, 8.288, 23.923], [3.259, 8.006, 19.855], [4.949, 8.286, 23.92], [8.451, 3.034, 23.925], [4.949, 4.403, 22.452], [6.7, 5.522, 22.161], [8.45, 4.41, 22.455], [6.704, 1.344, 18.315], [4.859, 1.599, 20.017], [1.349, 1.619, 19.748], [1.452, 8.286, 23.921], [4.951, 9.657, 22.448], [6.812, 9.318, 18.425], [8.376, 0.162, 18.653], [1.452, 5.845, 23.978], [6.417, 5.433, 13.822], [6.694, 2.996, 21.974], [1.271, 6.362, 16.414], [5.031, 10.12, 16.572], [10.2, 1.209, 12.53], [6.307, 3.58, 16.612], [5.658, 9.184, 15.264], [10.284, 4.3, 18.423], [8.277, 2.905, 12.569], [8.48, 0.168, 16.42], [10.152, 6.773, 18.225], [9.624, 1.818, 17.941], [5.579, 5.19, 16.514], [8.95, 1.913, 16.27], [3.311, 6.52, 18.298], [5.07, 5.992, 15.033], [8.765, 4.466, 14.163], [7.74, 3.094, 15.81], [3.397, 5.572, 14.852], [1.18, 1.836, 15.301], [3.198, 1.464, 18.019], [4.99, 6.859, 20.113], [2.676, 7.072, 15.275]]}, "structure_after_r2SCAN": {"cell_angstrom": [10.5, 10.5, 29.0], "elements": "O O Si O Si Si Si O O O O Si O O O O O O O Si O Si O Si O Si Si O O Si O Si O O O O O Si O O Si O Si Si O O Si O O O O Si Si O O O Si O Si O O O O O O O O Si O Si Si O Hf O O Hf O Hf O O Hf O Hf O O O O O Hf Hf O O Hf O O O O Hf O O Hf O O O O O O O Hf Hf O O O O Hf O Hf O Hf Hf O O Hf Hf Hf O O Hf O O Hf O Hf O O O O Hf O Hf O O O O O Y Al Al O O O O O O Al O Al Y O O Al O O Al", "tags": "01110001101101101001010101101101101111000100010111111011000110001001110122111111122221211221121121211211112212212122222112221121222221112211212111111111111111111111", "positions_angstrom": [[1.367, 3.552, 9.047], [1.822, 5.115, 11.152], [7.048, 4.664, 9.514], [4.874, 3.909, 12.602], [2.68, 0.043, 7.252], [1.785, 3.06, 7.551], [7.221, 2.867, 5.936], [4.138, 9.115, 12.925], [6.21, 9.89, 11.374], [1.906, 1.447, 7.484], [7.756, 8.901, 15.194], [3.718, 7.752, 12.182], [5.672, 4.278, 8.639], [1.549, 0.544, 16.33], [4.851, 6.62, 12.34], [3.459, 10.0, 8.598], [5.378, 2.866, 16.489], [0.466, 3.497, 6.626], [2.461, 7.602, 8.578], [3.885, 3.016, 16.962], [6.526, 1.433, 5.535], [10.611, 6.951, 16.59], [8.234, 2.994, 7.288], [7.616, 9.974, 10.564], [9.153, 5.465, 6.558], [5.73, 5.277, 12.378], [9.146, 9.535, 15.556], [6.089, 9.77, 6.769], [8.75, 8.873, 10.902], [5.192, 10.327, 12.606], [8.081, 5.749, 8.877], [10.407, 8.831, 10.818], [0.995, 2.656, 11.531], [5.876, 3.805, 6.149], [1.849, 0.864, 13.931], [0.296, 7.281, 11.12], [6.551, 5.23, 10.983], [1.896, 3.579, 10.596], [10.291, 7.312, 7.871], [7.688, 7.738, 7.347], [4.943, 3.433, 7.46], [10.281, 10.064, 14.469], [8.811, 6.591, 7.679], [9.366, 3.856, 6.406], [3.839, 0.305, 6.105], [3.661, 8.236, 10.675], [5.399, 0.698, 6.501], [3.468, 3.049, 10.602], [8.052, 3.44, 9.92], [7.277, 6.83, 18.418], [2.325, 7.142, 12.755], [1.095, 6.239, 12.078], [7.74, 2.46, 11.158], [5.242, 8.067, 8.559], [6.132, 2.333, 11.05], [2.719, 3.132, 15.912], [3.756, 8.474, 9.13], [8.5, 3.417, 5.017], [6.584, 8.789, 7.936], [8.346, 0.93, 10.942], [10.602, 5.619, 13.196], [1.533, 9.385, 6.956], [3.312, 3.668, 7.249], [7.314, 9.8, 8.985], [4.306, 1.167, 12.285], [0.505, 9.265, 9.349], [5.182, 1.82, 7.691], [1.415, 10.109, 14.898], [6.042, 10.502, 13.925], [4.64, 2.609, 11.632], [1.046, 8.33, 8.135], [0.47, 9.89, 11.848], [8.973, 9.96, 22.468], [5.475, 0.896, 23.995], [9.06, 7.134, 20.126], [2.009, 0.345, 18.446], [8.989, 9.664, 20.369], [5.542, 5.784, 18.593], [7.293, 4.259, 18.332], [5.46, 9.658, 20.272], [10.615, 3.073, 19.794], [10.72, 5.828, 22.186], [1.968, 4.709, 22.472], [3.723, 0.572, 22.183], [3.721, 5.82, 22.177], [5.033, 7.901, 15.332], [10.723, 0.578, 22.175], [3.615, 9.678, 18.398], [2.01, 5.78, 18.602], [7.223, 7.296, 23.568], [1.971, 0.894, 23.996], [2.232, 8.781, 15.051], [5.568, 0.319, 18.407], [1.968, 3.336, 23.946], [3.708, 4.234, 18.127], [10.11, 8.418, 16.234], [5.468, 3.338, 23.95], [8.969, 5.701, 18.65], [3.72, 3.294, 21.99], [8.966, 1.864, 20.196], [7.164, 2.938, 19.907], [8.97, 6.148, 24.002], [10.713, 9.879, 18.497], [1.943, 7.183, 20.025], [1.976, 9.704, 20.327], [10.484, 2.596, 14.939], [10.721, 8.551, 21.989], [7.222, 8.549, 21.985], [7.254, 8.253, 19.914], [10.722, 7.298, 23.574], [5.472, 6.147, 23.991], [9.482, 5.818, 16.381], [10.723, 3.302, 21.988], [8.927, 4.42, 20.289], [3.723, 7.293, 23.565], [3.722, 8.546, 21.981], [10.723, 2.045, 23.57], [7.224, 0.577, 22.178], [7.223, 2.042, 23.573], [3.681, 3.015, 19.909], [2.132, 4.477, 20.282], [8.973, 0.895, 23.996], [1.972, 9.96, 22.467], [3.722, 2.043, 23.574], [10.723, 8.411, 19.919], [5.422, 4.448, 20.222], [8.971, 8.59, 23.941], [3.758, 8.305, 19.874], [5.471, 8.588, 23.939], [8.974, 3.336, 23.943], [5.471, 4.705, 22.471], [7.223, 5.824, 22.18], [8.972, 4.712, 22.473], [7.215, 1.629, 18.341], [5.355, 1.909, 20.022], [1.846, 1.916, 19.772], [1.974, 8.588, 23.94], [5.473, 9.959, 22.467], [7.318, 9.602, 18.457], [8.883, 0.435, 18.684], [1.974, 6.147, 23.997], [6.634, 5.479, 13.769], [7.217, 3.298, 21.992], [1.698, 6.587, 16.434], [5.532, 10.365, 16.597], [10.402, 1.252, 12.552], [6.78, 3.835, 16.648], [6.04, 9.394, 15.267], [10.805, 4.574, 18.481], [8.486, 2.922, 12.537], [8.957, 0.404, 16.47], [10.666, 7.042, 18.268], [10.124, 2.094, 17.954], [6.063, 5.449, 16.527], [9.429, 2.143, 16.296], [3.795, 6.815, 18.32], [5.46, 6.179, 15.043], [9.016, 4.508, 14.062], [8.181, 3.282, 15.834], [3.79, 5.77, 14.923], [1.633, 2.057, 15.209], [3.661, 1.751, 18.028], [5.487, 7.162, 20.12], [3.106, 7.287, 15.332]]}, "run_times": ["melt and quench of 2 cells with the learned potential PET-MAD, 64 runs (164 atoms): 2,008 to 5,995 s each on 4 vCPUs (AMD EPYC, Intel Xeon).", "r²SCAN relaxation, 128 runs (164 atoms): 88 to 833 s each on 16 vCPUs (AMD EPYC, Intel Xeon).", "HSE06 single point, 4 runs (164 atoms): 411 to 614 s each on 16 vCPUs (AMD EPYC)."]}